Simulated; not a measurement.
{"formula": "K2HoWO4(PO4)", "space_group": "Ibca", "property": "refractive index and optical absorption", "method": {"name": "r²SCAN by independent particles, moved to HSE06's gap, without excitons, local fields, phonons or spin–orbit coupling", "program": "our DFT code", "known_error": "We have no test with 4f electrons held in the core, and in our tests on 54 other crystals with direct gaps over 1.2 eV, it missed the refractive index measured below the gap by 3% on average."}, "notes": ["If p, d or f levels of W form a band edge, spin–orbit coupling mixes them, which can brighten a weak or forbidden transition, though not one that parity forbids, and can shrink the spread between polarisations. The 4f electrons of Ho are held in the core, so every transition from or to them is missing, and the real crystal can absorb light below these onsets.", "The onsets share the error of HSE06's gap. In our tests on 35 oxides of early transition metals to which it gave over 4 eV, HSE06's gap was always wider than the measured one, mostly an edge of absorption, by 1.0 eV on average.", "The remaining notes are on the crystal's structure and ground state.", "Ho is calculated as trivalent, with its 4f electrons held in the core, so their moment and levels are left out. Its PAW file is pslibrary's, regenerated with an added f projector that was set by agreement with VASP.", "The gap in r²SCAN is usually too narrow, but the 4f levels that are left out, above all Pr's and Tb's, can really lie inside a wide gap, and make the real one narrower still.", "The ground state's values with spin–orbit coupling are our DFT code's without it, plus the changes that VASP finds in r²SCAN, since our DFT code can't add it with our PAW files that hold 4f electrons in the core."], "values": {"refractive_index_at_long_wavelengths": 1.7, "electronic_permittivity": 2.87, "refractive_index_at_589_nm": 1.72, "refractive_index_at_589_nm_by_polarisation": {"along a": 1.7, "along b": 1.73, "along c": 1.71}, "birefringence_at_long_wavelengths": 0.031, "birefringence_at_589_nm": 0.033, "abbe_number": 51, "onset_of_direct_absorption_at_1_per_μm_eV": 6.48, "onset_above_band_gap_eV": 0.28, "onset_of_direct_absorption_at_10_per_μm_eV": 6.88, "direct_absorption_at_589_nm_per_μm": 0, "efficiency_of_an_ideal_solar_cell_0.5_μm_thick_by_direct_absorption_percent": 0.0}, "structure": {"cell": {"a": 6.86, "b": 12.085, "c": 19.728}, "sites": [["K", "16f", 0.0299, 0.0803, 0.1563], ["Ho", "8d", 0.25, 0.324, 0], ["W", "8e", 0, 0.25, 0.3361], ["P", "8d", 0.25, 0.0691, 0], ["O", "16f", 0.0538, 0.1337, 0.7851], ["O", "16f", 0.076, 0.1502, 0.007], ["O", "16f", 0.2119, 0.2222, 0.3868], ["O", "16f", 0.2337, 0.0072, 0.5616]], "relaxed_in": "r²SCAN", "starting_structure": "a measured one from the Crystallography Open Database"}, "ground_state": {"method": "r²SCAN", "program": "our DFT code", "energy_above_hull_meV_per_atom": 0, "magnetic_order_without_4f_moments": "none"}, "notes_on_the_results": {"notes": ["Every transition is moved up by 1.15 eV, which makes the least direct gap 6.21 eV, as in HSE06. That is also its band gap, to within 0.02 eV.", "The transition across r²SCAN's least direct gap, at Γ, is forbidden or nearly so: its Kane energy 2|p|²/m is under 0.01 eV. The first transition at that point whose mean Kane energy is 1 eV or more lies 0.81 eV higher.", "Some polarisation reaches 1 per μm at 6.47 eV, and at 6.56 eV all of them do, a spread of 0.09 eV. By axis, it is first reached at 6.47 eV along a, 6.47 eV along b and 6.56 eV along c.", "Up to 13 eV, the mean ε₂, smoothed by 0.1 eV, has peaks of 3.7 at 7.3 eV, 2.2 at 8.9 eV and 4.2 at 10.6 eV."]}, "run_times": {"this_property": ["Our DFT code, HSE06 single point with band energies (52 atoms, 9 k-points, bands at 5 k-points): 6.1 min on 32 vCPUs (Intel Xeon).", "Our DFT code, r²SCAN single point with independent-particle optics (52 atoms, 24 k-points, 12-point k-mesh for the optics, 400 bands, k·p interpolation between the k-points): 51 s on 16 vCPUs (AMD EPYC).", "Our DFT code, r²SCAN single point with independent-particle optics (52 atoms, 24 k-points, 1 k-point for the optics, 143 empty bands): 33 s on 16 vCPUs (AMD EPYC).", "Together these used 3.6 vCPU-hours."]}}